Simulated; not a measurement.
{"fragment": "CH3CH(CH3)NCH", "formula": "C4H8N", "face": "NiAl(110)", "about": "Part of a network of reactions for the thermal atomic layer deposition of NiAl on itself. The slab was cut from the crystal at rev-vdW-DF2's lattice (a = 2.881 Å), and is 6.2 Å thick, with its lowest 50% of atoms held and Al and Ni outermost. In rev-vdW-DF2 it had the lowest surface energy of 8 endings of 5 low-index faces that aren't polar, each in its smallest cell, at chemical potentials midway between those of the film's equilibria with its two neighbouring solids. In rev-vdW-DF2's tests of this slab with Cl, CO and an adatom, a finer k-mesh than the energies' moved an energy of adsorption by up to 0.02 eV (1.2%), a wider cell (where the site was the same) by 0.01 eV (1.1%), and more held layers by 0.04 eV (2.9%), where the percentages are of those energies' mean size.", "method": "Plane-wave PAW DFT. rev-vdW-DF2 made the structures and vibrations, from starts that learned potentials proposed, and r²SCAN+rVV10, optB88-vdW and RPBE are single points on those structures. optB88-vdW is close kin to rev-vdW-DF2, so their agreement shows little, and RPBE has no dispersion, so it binds large fragments too weakly. A star marks what is adsorbed. Each fragment is alone in its cell on a clean face, where a film that grows is crowded and rough. Energies are electronic, with no zero-point energy unless they say so. The slab is Al32Ni32, with its lowest 32 atoms held, in a cell of 0.94 nm² by 25 Å, with a dipole correction. Its k-mesh is 2×2 shifted for structures and 3×3 for energies, which are extrapolated from a Gaussian smearing of 0.2 eV. Each energy had a search for lower electronic states. rev-vdW-DF2's also tested for a magnet, and the other methods have spin only where it found one. Free molecules and solids were relaxed in rev-vdW-DF2 too, in cells and meshes of their own, and each method has one cutoff for them and the slab. Atoms count as bonded within 1.22 times the sum of their covalent radii plus 0.1 Å, and hollows of different stacking aren't told apart. Wavenumbers are with the slab held still, so by the reduced mass the stretch of a bond to one of its atoms is too low, by up to about half where that atom is much the lighter.", "search": "The learned potential PET-MAD relaxed 112 starts, which were made by docking it at random sites. It then tried 96 changes to the lowest. Another learned potential relaxed 144 more starts. DFT relaxed 5 of the proposed structures.", "known_errors": ["Against 9 binding energies of H, O and small molecules on Ru, Rh and Ir, derived from measurements, the mean absolute error was 0.33 eV (29% of the mean size) in rev-vdW-DF2, 0.49 (43%) in r²SCAN+rVV10, 0.33 (29%) in optB88-vdW and 0.29 (25%) in RPBE. In rev-vdW-DF2, all of them were too strong. RPBE's error is mostly that of NH₃ and two alkanes, which it binds too weakly or not at all. In rev-vdW-DF2, 7 differences between them of over 0.2 eV (0.61 on average) were 25% off, and 100% had the right sign. So rev-vdW-DF2 missed our pass mark (0.2 eV and 25%, with differences under 50% off and 85% right in sign). Trends between faces are barely tested. No measured case had a halogen, a precursor or a large ligand, or was on Mo or a compound.", "A random 75 early fragments were searched again, about three times as hard and from another seed. In rev-vdW-DF2 that found a state over 0.1 eV lower (3% of a mean formation energy) in 6 of them, by at most 0.8 eV. The larger ones among them had had about 50 to 65 starts on PET-MAD, where later ones have 112."], "formation_energy_eV": {"reaction": "4 CH4(g) + NH3(g) → CH3CH(CH3)NCH* + 5.5 H2(g)", "rev-vdW-DF2": 3.1, "r²SCAN+rVV10": 3.39, "optB88-vdW": 3.05, "RPBE": 4.84, "range": "1.79 eV, 50% of their mean size (0.34 eV without RPBE)", "signs": "agree"}, "in_rev-vdW-DF2": {"bonded": "C to 1 Al and 2 Ni; N to 1 Al and 1 Ni", "bonds_to_the_slab_Å": {"C1–Ni(s)": [1.97, 2.15], "C1–Al(s)": [2.25], "N3–Al(s)": [1.93], "N3–Ni(s)": [2.04]}, "own_bonds_Å": {"C1–N3": 1.38, "N3–C4": 1.49, "C4–C6": 1.53, "C4–C10": 1.52}, "bader_charge_e": -1.09, "bader_charges_e": {"C1": -0.18, "N3": -1.31, "C4": 0.31, "C6": 0.02, "C10": 0.01}, "work_function_eV": {"clean": 4.89, "with_it": 4.05}, "d_band_centre_of_the_bonded_atoms_when_clean_eV": -1.53, "largest_move_of_a_slab_atom_Å": 0.21, "wavenumbers_cm-1": "52 72 95 181 214 229 237 271 301 386 474 523 637 769 803 900 909 928 1065 1112 1148 1172 1252 1302 1344 1348 1367 1428 1432 1444 1451 2881 2885 2934 2937 3001 3004 3013 3018", "poses_and_their_eV_above_it_on_the_structures_mesh": [["C to 1 Al and 2 Ni; N to 1 Al and 1 Ni", 0.0], ["C to 1 Al and 2 Ni; N to 1 Al and 1 Ni", 0.08], ["C to 1 Al and 2 Ni; N to 1 Al and 1 Ni", 0.12], ["C to 1 Al and 1 Ni; N to 1 Al and 1 Ni", 0.15], ["C to 1 Ni; N to 1 Al", 0.15]], "structure_Å": "C1 0.00 0.00 1.26; H2 0.53 -0.35 2.17; N3 -0.59 1.24 1.43; C4 -0.61 1.92 2.75; H5 -0.92 2.96 2.52; C6 -1.69 1.27 3.62; H7 -1.78 1.81 4.57; H8 -1.43 0.22 3.84; H9 -2.66 1.29 3.11; C10 0.75 1.96 3.44; H11 1.10 0.97 3.74; H12 1.51 2.41 2.78; H13 0.68 2.58 4.35; Al(s) 1.58 -0.90 -0.06; Ni(s) 0.84 1.52 -0.01; Ni(s) -0.93 -1.04 -0.12; Al(s) -1.87 1.53 0.01"}, "run_times": ["a search for a fragment's poses with the learned potential PET-MAD (77 atoms): 744 s on 16 vCPUs (AMD EPYC).", "relaxations with a learned potential, and not DFT (77 atoms): 8 s on one shared H100.", "rev-vdW-DF2 relaxation of a slab, 6 runs (64 to 77 atoms): 23 to 198 s each on 16 vCPUs (AMD EPYC).", "rev-vdW-DF2 single point on a slab, with a search for lower electronic states, 3 runs (64 to 77 atoms): 12 to 257 s each on 16 vCPUs (AMD EPYC).", "r²SCAN+rVV10 single point on a slab, with a search for lower electronic states, 2 runs (64 to 77 atoms): 68 to 149 s each on 16 vCPUs (AMD EPYC).", "optB88-vdW single point on a slab, with a search for lower electronic states, 2 runs (64 to 77 atoms): 25 to 53 s each on 16 vCPUs (AMD EPYC).", "RPBE single point on a slab, with a search for lower electronic states, 2 runs (64 to 77 atoms): 17 to 38 s each on 16 vCPUs (AMD EPYC).", "rev-vdW-DF2 force constants of an adsorbate by finite differences in the DFT code, 3 runs (77 atoms): 340 to 469 s each on 16 vCPUs (AMD EPYC)."]}